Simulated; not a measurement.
{"material": "amorphous SiO₂/largely crystalline HfO₂ with an oxide layer of 75% Y and 25% Mg", "family": "dipole layers between amorphous silica and largely crystalline hafnia", "design": {"dopant": "Mg", "codopant": "Y", "share": 75}, "added_cations_1e14_per_cm2": {"Mg": 1.81, "Y": 5.44}, "method": "Learned potentials made this structure. NEP89 quenched the two films, and PET-MAD relaxed them, and then, with every mass set to 25 u, melted the middle of the stack at 5000 K, held it at 3200 K for 4.5 ps, cooled it to 1400 K in 9 ps and then to 100 K, and relaxed it. r²SCAN at 500 eV (PAW, Γ point, dipole correction) then relaxed it for up to 12 steps, towards 0.12 eV/Å. Atoms tagged 0 stayed where the potentials put them, and those tagged 2 moved as one body. The undoped stacks' and crystalline oxides' values were calculated beforehand in the DFT code, with the same PAW files. A threshold shift is the vacuum step of a blank, which is the same stack with a layer of HfO₂, less this stack's.", "check_against_measurements": "This method missed its check: for six elements, differences between mean shifts were 0.32 V off, where 0.25 was allowed and predicting no change gives 0.44. That supports a large change's direction, and not its size. The other quantities are unchecked. Measured with Y alone, in other stacks: −0.14 V for 0.1 nm of its oxide, and −0.22 V for 0.7 nm (Zheng et al., IEEE Transactions on Electron Devices, 2022).", "limits": "There is no silicon channel, gate metal or fixed charge, and the layer was put at the interface by hand. The potentials have no explicit long-range electrostatics. PET-MAD's energies favour large dipoles more than r²SCAN's do, so it probably exaggerates differences between layers. The slab's free faces can set its gap. The melt's height is fixed by an assumed volume for each oxide, which the added thickness mostly repeats.", "note": "This is one small glass. Its step scatters from glass to glass by 0.6 to 1.2 V, depending on the layer, so only the mean of many is a prediction. A state's shares are as the DFT code divides it among the atoms, and another division would give other shares.", "zero_of_the_shifts": "The blank only adds HfO₂ to HfO₂, which should shift nothing, yet its vacuum step lies 0.26 ± 0.05 V from that of the stack with no layer, for an unknown cause. So the zero of these shifts is unsure by about that much, and those from the blank were mostly more negative than the measured ones.", "threshold_shift_of_all_cells_V": {"mean": -0.417, "standard_error": 0.074, "cells": 127, "mean_from_the_stack_with_no_layer": -0.151}, "r2SCAN": {"vacuum_step_hafnia_less_silica_eV": -0.545, "slab_gap_eV": 3.959, "highest_filled_state_shares": {"O": 0.96, "Si": 0.0, "Hf": 0.04, "Y": 0.0, "Mg": 0.0}, "lowest_empty_state_shares": {"O": 0.49, "Si": 0.02, "Hf": 0.28, "Y": 0.2, "Mg": 0.01}, "threshold_shift_V": -1.382, "largest_force_left_eV_per_angstrom": 0.072, "dopants": {"Mg": {"effective_coordination_number": 3.76, "oxygen_bond_angstrom": 1.997, "share_of_its_oxygens_on_Si": 0.5, "share_of_its_oxygens_on_Hf": 0.5}, "Y": {"effective_coordination_number": 5.34, "oxygen_bond_angstrom": 2.28, "share_of_its_oxygens_on_Si": 0.5, "share_of_its_oxygens_on_Hf": 0.69}}, "Si_O_Si_bridges": 40, "oxygens_on_one_Si": 16, "O_O_bonds": 0}, "structure_from_the_learned_potentials": {"cell_angstrom": [10.5, 10.5, 29.0], "elements": "O O O O Si O O Si Si Si O O Si O O O O Si Si O O O O O Si Si O Si O O O O O Si Si Si O Si Si Si Si O O O O O O Si O O O O O O O O O O Si Si Si O O Si O O Si O O O Si O O O O O Hf O O Hf O O O O Hf O O O O O O O Hf O Hf O Hf O O Hf O O Hf Hf Hf Hf O Hf Hf O O Hf O O Hf O O O O O O Hf Hf O Hf O O O O O Hf Hf Hf O O Hf O Hf O O Hf O O O Y O Y O O Mg Y O O Y Y O O O O O Y Mg O", "tags": "1011010000011000100100010110010101111111100011011001010111101110100100012111122221221221111122111222111211122112121221212111211212122222122112221111111111111111111", "positions_angstrom": [[0.224, 4.766, 15.722], [8.428, 9.501, 7.49], [7.527, 1.317, 10.562], [2.848, 0.445, 12.346], [6.46, 1.243, 6.013], [2.624, 3.039, 15.44], [7.334, 5.438, 5.73], [0.918, 10.482, 6.528], [5.293, 10.36, 8.258], [8.407, 6.592, 6.189], [3.147, 2.494, 6.096], [7.106, 6.977, 14.392], [8.075, 8.528, 11.419], [2.041, 4.934, 6.067], [6.105, 4.55, 7.98], [6.341, 0.931, 7.606], [5.205, 0.132, 9.898], [0.314, 2.493, 8.34], [7.405, 8.448, 8.185], [2.287, 8.282, 13.258], [0.814, 1.424, 7.25], [8.409, 8.034, 5.358], [5.873, 8.886, 7.797], [4.629, 5.177, 10.236], [0.693, 5.272, 6.934], [5.89, 1.527, 10.536], [9.354, 9.291, 12.034], [3.574, 0.929, 6.142], [9.287, 2.164, 8.733], [5.356, 2.698, 9.581], [3.861, 0.274, 7.617], [0.031, 7.758, 9.769], [2.281, 0.068, 5.629], [0.559, 9.295, 9.357], [10.268, 5.908, 14.641], [4.693, 10.357, 15.691], [8.989, 5.339, 13.809], [0.854, 6.31, 9.751], [9.118, 1.369, 10.128], [7.728, 6.134, 13.13], [2.417, 6.719, 13.524], [7.872, 6.982, 7.681], [10.147, 10.115, 5.579], [5.003, 0.852, 5.343], [4.457, 7.86, 10.81], [0.183, 4.94, 10.431], [0.218, 3.897, 7.599], [6.875, 9.671, 13.854], [1.242, 2.626, 9.651], [9.927, 5.966, 6.163], [1.153, 6.205, 8.162], [1.667, 3.36, 12.17], [7.592, 0.254, 5.353], [0.386, 0.509, 14.523], [3.555, 4.084, 8.107], [3.631, 6.031, 12.597], [0.894, 6.13, 13.502], [6.802, 9.06, 12.369], [0.635, 3.414, 10.972], [6.264, 4.364, 6.348], [3.823, 6.429, 10.955], [9.943, 10.484, 9.802], [2.266, 6.443, 10.492], [4.898, 4.13, 9.021], [5.446, 9.405, 14.622], [6.743, 2.852, 5.899], [3.355, 4.049, 6.481], [9.784, 2.387, 11.286], [0.94, 9.397, 7.731], [4.732, 4.597, 5.793], [8.635, 9.6, 5.88], [7.632, 8.608, 9.825], [4.569, 9.425, 21.841], [5.608, 4.657, 19.379], [8.384, 5.801, 17.297], [9.88, 7.209, 15.57], [6.685, 3.068, 19.522], [7.338, 0.679, 23.601], [2.04, 9.423, 21.635], [0.798, 2.425, 23.223], [7.337, 7.681, 23.613], [8.493, 4.073, 19.782], [7.337, 4.174, 23.607], [4.894, 4.179, 23.65], [5.071, 6.388, 18.489], [4.894, 7.673, 23.652], [4.573, 2.427, 21.836], [8.802, 7.912, 20.129], [6.035, 1.163, 19.413], [4.36, 4.72, 16.849], [3.494, 1.977, 17.779], [8.632, 0.294, 19.877], [6.042, 2.426, 23.23], [9.816, 9.425, 21.844], [2.226, 4.734, 16.41], [1.495, 4.043, 18.185], [4.562, 0.197, 18.573], [4.896, 0.678, 23.652], [7.289, 5.934, 21.652], [6.041, 9.425, 23.233], [3.578, 9.791, 16.745], [3.07, 4.178, 20.059], [8.994, 0.745, 15.012], [0.792, 5.926, 23.226], [2.256, 2.438, 19.421], [9.833, 0.071, 18.297], [6.756, 3.128, 17.432], [3.454, 7.676, 22.121], [6.037, 5.926, 23.233], [5.684, 0.702, 16.691], [8.582, 2.715, 14.804], [8.702, 7.677, 22.134], [0.637, 9.514, 17.237], [7.287, 9.427, 21.648], [8.632, 6.07, 19.313], [4.571, 5.928, 21.833], [10.15, 4.179, 23.654], [6.846, 7.043, 19.087], [2.091, 7.679, 23.599], [8.039, 9.324, 14.993], [9.818, 5.929, 21.84], [1.946, 5.806, 19.418], [7.804, 7.566, 16.318], [3.266, 0.738, 19.995], [3.457, 4.177, 22.118], [5.86, 6.986, 16.611], [8.292, 9.041, 17.708], [2.044, 2.428, 21.635], [5.4, 3.435, 14.597], [2.091, 4.173, 23.592], [4.891, 2.755, 16.41], [3.459, 0.676, 22.118], [8.705, 4.178, 22.133], [10.151, 0.677, 23.652], [9.82, 2.429, 21.84], [0.796, 9.423, 23.225], [3.564, 7.012, 19.7], [8.708, 0.677, 22.13], [2.091, 0.674, 23.589], [2.265, 6.492, 17.515], [7.276, 9.138, 19.547], [2.041, 5.932, 21.639], [10.148, 7.674, 23.657], [7.293, 2.432, 21.646], [8.854, 3.629, 16.733], [6.584, 5.038, 12.878], [0.974, 9.831, 12.546], [5.406, 1.93, 12.016], [2.989, 6.172, 14.962], [0.63, 7.573, 17.222], [7.05, 2.924, 13.216], [3.896, 1.061, 14.978], [7.295, 0.75, 13.748], [5.171, 5.753, 14.811], [1.891, 0.793, 16.315], [0.824, 1.397, 18.467], [9.14, 1.317, 16.914], [1.779, 9.556, 10.361], [0.079, 6.478, 18.935], [5.38, 8.967, 18.902], [3.317, 2.299, 13.143], [3.627, 9.577, 11.086], [8.162, 6.937, 11.818]]}, "structure_after_r2SCAN": {"cell_angstrom": [10.5, 10.5, 29.0], "elements": "O O O O Si O O Si Si Si O O Si O O O O Si Si O O O O O Si Si O Si O O O O O Si Si Si O Si Si Si Si O O O O O O Si O O O O O O O O O O Si Si Si O O Si O O Si O O O Si O O O O O Hf O O Hf O O O O Hf O O O O O O O Hf O Hf O Hf O O Hf O O Hf Hf Hf Hf O Hf Hf O O Hf O O Hf O O O O O O Hf Hf O Hf O O O O O Hf Hf Hf O O Hf O Hf O O Hf O O O Y O Y O O Mg Y O O Y Y O O O O O Y Mg O", "tags": "1011010000011000100100010110010101111111100011011001010111101110100100012111122221221221111122111222111211122112121221212111211212122222122112221111111111111111111", "positions_angstrom": [[0.353, 4.411, 15.456], [8.428, 9.501, 7.49], [7.544, 1.326, 10.563], [2.833, 0.304, 12.269], [6.46, 1.243, 6.013], [2.748, 2.697, 15.223], [7.334, 5.438, 5.73], [0.918, 10.482, 6.528], [5.293, 10.36, 8.258], [8.407, 6.592, 6.189], [3.147, 2.494, 6.096], [7.244, 6.596, 14.175], [8.169, 8.346, 11.343], [2.041, 4.934, 6.067], [6.105, 4.55, 7.98], [6.341, 0.931, 7.606], [5.225, 0.117, 9.878], [0.314, 2.493, 8.34], [7.405, 8.448, 8.185], [2.356, 8.133, 13.412], [0.814, 1.424, 7.25], [8.409, 8.034, 5.358], [5.873, 8.886, 7.797], [4.645, 5.198, 10.192], [0.693, 5.272, 6.934], [5.902, 1.509, 10.501], [9.397, 9.149, 12.008], [3.574, 0.929, 6.142], [9.287, 2.164, 8.733], [5.341, 2.69, 9.577], [3.861, 0.274, 7.617], [0.014, 7.726, 9.758], [2.281, 0.068, 5.629], [0.547, 9.263, 9.34], [10.369, 5.562, 14.405], [4.777, 9.998, 15.47], [9.136, 4.992, 13.5], [0.855, 6.285, 9.753], [9.141, 1.353, 10.119], [7.862, 5.821, 12.872], [2.51, 6.553, 13.489], [7.872, 6.982, 7.681], [10.147, 10.115, 5.579], [5.003, 0.852, 5.343], [4.448, 7.881, 10.659], [0.204, 4.906, 10.421], [0.218, 3.897, 7.599], [6.921, 9.369, 13.718], [1.246, 2.595, 9.644], [9.927, 5.966, 6.163], [1.153, 6.205, 8.162], [1.718, 3.3, 12.141], [7.592, 0.254, 5.353], [0.448, 0.213, 14.402], [3.555, 4.084, 8.107], [3.761, 6.033, 12.51], [1.005, 5.943, 13.319], [6.85, 8.765, 12.241], [0.658, 3.385, 10.976], [6.264, 4.364, 6.348], [3.847, 6.453, 10.885], [9.947, 10.461, 9.803], [2.264, 6.433, 10.502], [4.898, 4.13, 9.021], [5.491, 9.005, 14.421], [6.743, 2.852, 5.899], [3.355, 4.049, 6.481], [9.792, 2.369, 11.28], [0.94, 9.397, 7.731], [4.732, 4.597, 5.793], [8.635, 9.6, 5.88], [7.684, 8.566, 9.789], [4.724, 8.918, 21.567], [5.786, 4.166, 19.158], [8.463, 5.361, 17.055], [9.926, 6.819, 15.363], [6.84, 2.562, 19.271], [7.493, 0.172, 23.327], [2.195, 8.916, 21.361], [0.953, 1.919, 22.949], [7.493, 7.174, 23.338], [8.657, 3.548, 19.46], [7.493, 3.667, 23.333], [5.05, 3.672, 23.375], [5.163, 5.888, 18.247], [5.05, 7.166, 23.378], [4.729, 1.921, 21.562], [8.906, 7.427, 19.86], [6.199, 0.651, 19.154], [4.45, 4.33, 16.701], [3.633, 1.573, 17.549], [8.782, -0.169, 19.655], [6.198, 1.919, 22.956], [9.972, 8.918, 21.57], [2.325, 4.351, 16.221], [1.544, 3.605, 17.949], [4.693, -0.258, 18.316], [5.051, 0.171, 23.378], [7.444, 5.427, 21.378], [6.197, 8.918, 22.959], [3.668, 9.409, 16.503], [3.198, 3.706, 19.772], [9.042, 0.408, 14.841], [0.948, 5.419, 22.952], [2.384, 1.968, 19.163], [9.946, -0.381, 18.067], [6.896, 2.683, 17.196], [3.61, 7.169, 21.846], [6.193, 5.42, 22.959], [5.807, 0.292, 16.465], [8.699, 2.382, 14.67], [8.857, 7.17, 21.86], [0.749, 9.074, 17.003], [7.443, 8.92, 21.374], [8.683, 5.586, 19.081], [4.727, 5.421, 21.559], [10.305, 3.673, 23.38], [6.931, 6.599, 18.83], [2.246, 7.172, 23.325], [8.088, 8.987, 14.827], [9.973, 5.422, 21.566], [2.026, 5.341, 19.204], [7.894, 7.162, 16.1], [3.387, 0.263, 19.726], [3.613, 3.67, 21.844], [5.956, 6.562, 16.374], [8.419, 8.618, 17.48], [2.2, 1.921, 21.361], [5.553, 3.19, 14.44], [2.246, 3.666, 23.318], [5.04, 2.38, 16.204], [3.615, 0.169, 21.844], [8.861, 3.671, 21.858], [10.306, 0.17, 23.378], [9.976, 1.923, 21.566], [0.952, 8.916, 22.951], [3.69, 6.522, 19.484], [8.863, 0.17, 21.856], [2.246, 0.167, 23.315], [2.355, 6.09, 17.335], [7.372, 8.674, 19.296], [2.197, 5.425, 21.365], [10.304, 7.167, 23.382], [7.448, 1.925, 21.372], [9.05, 3.232, 16.624], [6.727, 4.733, 12.562], [1.053, 9.587, 12.513], [5.411, 1.806, 11.982], [3.076, 5.813, 14.829], [0.702, 7.137, 17.034], [7.218, 2.659, 13.063], [4.046, 0.749, 14.78], [7.294, 0.458, 13.633], [5.272, 5.442, 14.573], [1.991, 0.366, 16.118], [0.948, 0.963, 18.176], [9.211, 0.894, 16.738], [1.798, 9.472, 10.302], [0.145, 5.969, 18.697], [5.482, 8.509, 18.627], [3.361, 2.135, 13.066], [3.656, 9.593, 10.947], [8.319, 6.738, 11.637]]}, "run_times": ["melt and quench of 2 cells with the learned potential PET-MAD, 64 runs (163 atoms): 2,088 to 6,359 s each on 4 vCPUs (AMD EPYC, Intel Xeon).", "r²SCAN relaxation, 127 runs (163 atoms): 118 to 863 s each on 16 vCPUs (AMD EPYC, Intel Xeon).", "HSE06 single point, 4 runs (163 atoms): 732 to 803 s each on 16 vCPUs (AMD EPYC, Intel Xeon)."]}